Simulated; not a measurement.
{"formula": "MnV2O6", "space_group": "C2/m", "property": "refractive index and optical absorption", "method": {"name": "r²SCAN+U by independent particles, moved to HSE06's gap, without excitons, local fields, phonons or spin–orbit coupling", "program": "dft", "known_error": "We have no test on magnets, and in our tests on 54 other crystals with direct gaps over 1.2 eV, it missed the refractive index measured below the gap by 3% on average."}, "notes": ["In a magnet one shift for all transitions is crude, and those within an ion's own shell, which colour many such crystals, are missing.", "The onsets share the error of HSE06's gap. In our tests on 44 magnetic insulators of 3d metals, HSE06 missed the measured gap, mostly an edge of absorption, by 0.7 eV on average, and was usually too wide.", "Coordinates of k are in the reciprocal axes of the conventional cell.", "The remaining notes are on the crystal's structure and ground state.", "In our tests on oxides of divalent Mn or Ni, the gap in r²SCAN with a U was mostly too narrow, by up to 1.8 eV.", "r²SCAN+U can choose the wrong magnetic order, or give one to a crystal that really has none."], "caution": "The crystal's structure or ground state is in some doubt; see the notes after the results.", "values": {"refractive_index_at_long_wavelengths": 2.45, "electronic_permittivity": 6.02, "refractive_index_at_589_nm": 2.69, "refractive_index_at_589_nm_by_polarisation": {"at 6° from c": 2.55, "along b": 2.55, "nearly perpendicular to the bc plane": 2.95}, "birefringence_at_long_wavelengths": 0.287, "birefringence_at_589_nm": 0.398, "abbe_number": null, "onset_of_direct_absorption_at_1_per_μm_eV": 2.36, "onset_above_band_gap_eV": 0.17, "onset_of_direct_absorption_at_10_per_μm_eV": 2.87, "direct_absorption_at_589_nm_per_μm": 0, "efficiency_of_an_ideal_solar_cell_0.5_μm_thick_by_direct_absorption_percent": 13.8}, "structure": {"cell": {"a": 9.325, "b": 3.505, "c": 6.742, "beta": 112.86}, "sites": [["Mn", "2a", 0, 0, 0], ["V", "4i", 0.1892, 0, 0.6484], ["O", "4i", 0.033, 0, 0.7127], ["O", "4i", 0.3062, 0, 0.4349], ["O", "4i", 0.344, 0, 0.8838]], "relaxed_in": "r²SCAN+U (U = 1.7 eV on Mn and 1 eV on V)", "starting_structure": "a calculated one from the Open Quantum Materials Database"}, "ground_state": {"method": "r²SCAN+U", "program": "dft", "energy_above_hull_meV_per_atom": 0, "magnetic_order": "ferromagnetic", "kind_of_order_is_decided_in_this_method": false}, "notes_on_the_results": {"notes": ["Every transition is moved up by 0.89 eV, which makes the least direct gap 2.33 eV, as in HSE06. The band gap in HSE06 is 2.19 eV, and without phonons nothing is absorbed between the two.", "The transition across r²SCAN+U's least direct gap, at a point near k = (0.54, 0.38, −0.52), is weak: its Kane energy 2|p|²/m is 0.12 eV, as a mean over polarisations. No transition at that point up to 3.0 eV higher has a mean Kane energy of 1 eV.", "Some polarisation reaches 1 per μm at 2.33 eV, and at 2.45 eV all of them do, a spread of 0.11 eV. The first polarisation lies along a and the last along b, 90° apart.", "Up to 9 eV, the mean ε₂, smoothed by 0.1 eV, has peaks of 5.9 at 3.5 eV, 7.8 at 5.0 eV and 5.9 at 8.0 eV.", "The mean index rises by 0.3106 from 656 to 486 nm, for an Abbe number of 5.5, which doesn't count, since the crystal absorbs at or near those wavelengths.", "Sunlight (AM1.5G) offers 10.8 mA/cm² above the band gap of 2.19 eV, of which a film 500 nm thick on a mirror, with no reflection at its front, absorbs 8.0 by direct transitions. With only the radiative loss of a perfect absorber with that gap, a film's efficiency would be 13.8%.", "The remaining notes are on the crystal's structure and ground state.", "The crystal's relaxation began in space group P-1 with 9 atoms in the primitive cell, and ended within 0.03 Å of the higher symmetry of space group C2/m.", "The magnetic order is undecided, since the lowest states are too close to rank with confidence.", "The gap depends on the order: in r²SCAN+U and on the same k-points, another state, with opposed spins and no net moment, has a gap that is 0.28 eV wider."]}, "run_times": {"this_property": ["HSE06 single point with band energies (9 atoms, 81 k-points, bands at 8 k-points, spin-polarised): 19 s on 16 vCPUs (AMD EPYC).", "r²SCAN+U single point with independent-particle optics (9 atoms, 450 k-points, 81 bands, k·p interpolation between the k-points, spin-polarised): 39 s on 16 vCPUs (Intel Xeon).", "r²SCAN+U single point with independent-particle optics (9 atoms, 450 k-points, 1 k-point for the optics, 27 empty bands, spin-polarised): 25 s on 16 vCPUs (AMD EPYC).", "Together these used 22 vCPU-minutes."]}}